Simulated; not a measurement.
{"series": "Permittivity and gap: perovskite ATiO₃ with 2 La for A and 1 A vacancy in 8 formula units, in the lowest arrangement found, stress-free", "what_changes": "A", "about": "These values are gathered from the members' own records, and the series may have further members that aren't given here. A pair of members is compared in the methods that have both. The methods disagree on it if two put it in opposite orders, each by more than any stated margin, and it's otherwise too close to tell if one is within that margin. Signs are counted likewise. A percentage is null where the mean size is within the margin. Agreement between methods doesn't show that they're right.", "quantities": [{"quantity": "1000 over the mean static permittivity", "methods_and_checks": [{"for": ["Ba"], "about": "DFT in VASP at 0 K, in small ordered cells, from structures that the learned potential PET-MAD proposed. Each functional has its own relaxations. A ferroelectric cell's permittivity is that of one frozen domain. So a dopant or strain that makes it more polar can lower it here, and yet raise it at room temperature, by bringing the Curie point nearer. No such permittivity has a check against measurements. Of the checks against measurements that bear on such cells, r²SCAN+rVV10 passed 2 and missed 3, as the members' records say. It missed the check of changes with doping and alloying. A doped cell is one arrangement in one shape of cell, either of which can decide the sign of a change."}, {"for": ["Ca"], "about": "DFT in VASP at 0 K, in small ordered cells, from structures that the learned potential PET-MAD proposed. Each functional has its own relaxations. A ferroelectric cell's permittivity is that of one frozen domain. So a dopant or strain that makes it more polar can lower it here, and yet raise it at room temperature, by bringing the Curie point nearer. No such permittivity has a check against measurements. Of the checks against measurements that bear on such cells, r²SCAN+rVV10 passed 2 and missed 3, as the members' records say. It missed the check of changes with doping and alloying. A doped cell is one arrangement in one shape of cell, either of which can decide the sign of a change. Undoped CaTiO₃'s permittivity in r²SCAN+rVV10 is about 290 to 590 along its axes, against a measured 170 at room temperature (quoted by Železný and others)."}, {"for": ["Sr"], "about": "DFT in VASP at 0 K, in small ordered cells, from structures that the learned potential PET-MAD proposed. Each functional has its own relaxations. A ferroelectric cell's permittivity is that of one frozen domain. So a dopant or strain that makes it more polar can lower it here, and yet raise it at room temperature, by bringing the Curie point nearer. No such permittivity has a check against measurements. Of the checks against measurements that bear on such cells, r²SCAN+rVV10 passed 2 and missed 3, as the members' records say. It missed the check of changes with doping and alloying. A doped cell is one arrangement in one shape of cell, either of which can decide the sign of a change. Undoped SrTiO₃ is slightly ferroelectric here in r²SCAN+rVV10 and PBEsol, but not in the LDA, so a change that undoes this can raise its permittivity. The real crystal isn't polar even when cold, because of its ions' quantum motion, which is left out here."}], "members": [{"member": "Ba", "note": "As the cell repeats, its added La atoms form endless rows of sites under 4 Å apart. By formal charges, its ions' shifts give a polarisation in µC/cm² of 16.7 in r²SCAN+rVV10, 16.9 in PBEsol and 6.9 in the LDA. Its own record lists a doubt.", "r²SCAN+rVV10": 7.0, "PBEsol": 6.5, "LDA": 1.0}, {"member": "Ca", "note": "As the cell repeats, its added La atoms form endless rows of sites under 4 Å apart. By formal charges, its ions' shifts give a polarisation in µC/cm² of 25.6 in r²SCAN+rVV10, 27.8 in PBEsol and 25.3 in the LDA. Its own record lists a doubt.", "r²SCAN+rVV10": 9.5, "PBEsol": 8.7, "LDA": 10.9}, {"member": "Sr", "note": "As the cell repeats, its added La atoms form endless rows of sites under 4 Å apart. Its own record lists a doubt.", "r²SCAN+rVV10": 2.1, "PBEsol": 1.2, "LDA": 4.6}], "agreement": {"margin": 0.3, "all methods": {"on_each_member's_sign": {"agree": 3, "disagree": 0}, "on_each_pair's_order": {"agree": 2, "disagree": 1}}, "PBEsol against r²SCAN+rVV10": {"on_each_member's_sign": {"agree": 3, "disagree": 0}, "on_each_pair's_order": {"agree": 3, "disagree": 0}, "mean_difference": -0.733, "mean_absolute_difference_as_percent_of_the_mean_size": 11.8, "mean_absolute_difference_in_changes_between_members_as_percent_of_their_mean_size": 5.4}, "LDA against r²SCAN+rVV10": {"on_each_member's_sign": {"agree": 3, "disagree": 0}, "on_each_pair's_order": {"agree": 2, "disagree": 1}, "mean_difference": -0.7, "mean_absolute_difference_as_percent_of_the_mean_size": 53.2, "mean_absolute_difference_in_changes_between_members_as_percent_of_their_mean_size": 114.9}}}, {"quantity": "the permittivity between fields of ±1 MV/cm along the most polarisable axis", "methods_and_checks": ["DFT in VASP at 0 K, in small ordered cells, from structures that the learned potential PET-MAD proposed. Each functional has its own relaxations. Of the checks against measurements that bear on such cells, r²SCAN+rVV10 passed none and missed 1, as the members' records say. A doped cell is one arrangement in one shape of cell, either of which can decide the sign of a change."], "members": [{"member": "Ba", "note": "As the cell repeats, its added La atoms form endless rows of sites under 4 Å apart. The field switches it in every functional. Its own record lists a doubt.", "r²SCAN+rVV10": 257.0, "PBEsol": 280.0, "LDA": 245.0}, {"member": "Ca", "note": "As the cell repeats, its added La atoms form endless rows of sites under 4 Å apart. Its own record lists a doubt.", "r²SCAN+rVV10": 128.0, "PBEsol": 139.0, "LDA": 117.0}, {"member": "Sr", "note": "As the cell repeats, its added La atoms form endless rows of sites under 4 Å apart. Its own record lists a doubt.", "r²SCAN+rVV10": 201.0, "PBEsol": 224.0, "LDA": 169.0}], "agreement": {"margin": 7.3, "all methods": {"on_each_member's_sign": {"agree": 3, "disagree": 0}, "on_each_pair's_order": {"agree": 3, "disagree": 0}}, "PBEsol against r²SCAN+rVV10": {"on_each_member's_sign": {"agree": 3, "disagree": 0}, "on_each_pair's_order": {"agree": 3, "disagree": 0}, "mean_difference": 19.0, "mean_absolute_difference_as_percent_of_the_mean_size": 9.7, "mean_absolute_difference_in_changes_between_members_as_percent_of_their_mean_size": 9.3}, "LDA against r²SCAN+rVV10": {"on_each_member's_sign": {"agree": 3, "disagree": 0}, "on_each_pair's_order": {"agree": 3, "disagree": 0}, "mean_difference": -18.3, "mean_absolute_difference_as_percent_of_the_mean_size": 9.4, "mean_absolute_difference_in_changes_between_members_as_percent_of_their_mean_size": 16.3}}}, {"quantity": "the gap, in eV", "methods_and_checks": ["DFT in VASP at 0 K, in small ordered cells, from structures that the learned potential PET-MAD proposed. Each functional has its own relaxations, but for the hybrids and any G₀W₀, which are on the r²SCAN+rVV10 structures. Of the checks against measurements that bear on such cells, HSE06 passed 1 and missed none, as the members' records say. A doped cell is one arrangement in one shape of cell, either of which can decide the sign of a change."], "members": [{"member": "Ba", "note": "As the cell repeats, its added La atoms form endless rows of sites under 4 Å apart. Its own record lists a doubt.", "r²SCAN+rVV10": 2.52, "PBEsol": 2.12, "LDA": 2.0, "HSE06": 3.65, "dielectric-dependent hybrid": 3.56}, {"member": "Ca", "note": "As the cell repeats, its added La atoms form endless rows of sites under 4 Å apart. Its own record lists a doubt.", "r²SCAN+rVV10": 2.9, "PBEsol": 2.49, "LDA": 2.45, "HSE06": 4.06, "dielectric-dependent hybrid": 4.02}, {"member": "Sr", "note": "As the cell repeats, its added La atoms form endless rows of sites under 4 Å apart. Its own record lists a doubt.", "r²SCAN+rVV10": 2.53, "PBEsol": 2.14, "LDA": 2.15, "HSE06": 3.65, "dielectric-dependent hybrid": 3.55}], "agreement": {"margin": 0.02, "all methods": {"on_each_member's_sign": {"agree": 3, "disagree": 0}, "on_each_pair's_order": {"agree": 2, "disagree": 0, "too_close_to_tell": 1}}, "PBEsol against r²SCAN+rVV10": {"on_each_member's_sign": {"agree": 3, "disagree": 0}, "on_each_pair's_order": {"agree": 2, "disagree": 0, "too_close_to_tell": 1}, "mean_difference": -0.4, "mean_absolute_difference_as_percent_of_the_mean_size": 15.1, "mean_absolute_difference_in_changes_between_members_as_percent_of_their_mean_size": 5.3}, "LDA against r²SCAN+rVV10": {"on_each_member's_sign": {"agree": 3, "disagree": 0}, "on_each_pair's_order": {"agree": 2, "disagree": 0, "too_close_to_tell": 1}, "mean_difference": -0.45, "mean_absolute_difference_as_percent_of_the_mean_size": 17.0, "mean_absolute_difference_in_changes_between_members_as_percent_of_their_mean_size": 36.8}, "HSE06 against r²SCAN+rVV10": {"on_each_member's_sign": {"agree": 3, "disagree": 0}, "on_each_pair's_order": {"agree": 2, "disagree": 0, "too_close_to_tell": 1}, "mean_difference": 1.14, "mean_absolute_difference_as_percent_of_the_mean_size": 42.9, "mean_absolute_difference_in_changes_between_members_as_percent_of_their_mean_size": 10.5}, "dielectric-dependent hybrid against r²SCAN+rVV10": {"on_each_member's_sign": {"agree": 3, "disagree": 0}, "on_each_pair's_order": {"agree": 2, "disagree": 0, "too_close_to_tell": 1}, "mean_difference": 1.06, "mean_absolute_difference_as_percent_of_the_mean_size": 40.0, "mean_absolute_difference_in_changes_between_members_as_percent_of_their_mean_size": 26.3}}}]}